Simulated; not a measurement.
{"material": "amorphous Al₇₇Zr₂₃ oxide", "nominal_atomic_percent": {"Al": 29.45, "O": 61.76, "Zr": 8.8}, "how_its_cells_were_made": "The learned potential PET-MAD-S 1.6 cooled 6 melts of about 102 atoms (starting temperature 3500 to 3900 K) at 76 to 86 K/ps, with its pressure corrected to DFT's, to 45% of their starting temperature, and then to 300 K in a few ps. VASP, in r²SCAN+rVV10 without spin, then relaxed each glass's atoms and volume at 0 K. Springs kept the hot anions from pairing. So fast a quench leaves more disorder than a real glass has, and the composition may really crystallise or unmix.", "cell": "Number 1 of 6. One cell's values scatter about the glass's.", "atoms_in_the_cell": {"Al": 30, "O": 63, "Zr": 9}, "structure": {"method": "A learned potential's quench, last relaxed in r²SCAN+rVV10 by our DFT code.", "cubic_cell_side_angstrom": 10.342, "positions_angstrom": {"Al": [[3.23, 0.88, 4.54], [6.56, 1.28, 5.92], [6.5, 5.86, 3.34], [5.49, 4.38, 0.53], [4.35, 5.38, 7.88], [0.9, 8.56, 6.58], [1.87, 5.47, 9.65], [8.34, 9.69, 5.72], [0.11, 3.59, 2.5], [8.67, 6.78, 4.74], [4.47, 2.99, 6.29], [7.98, 1.61, 3.48], [2.68, 4.16, 2.14], [6.84, 1.4, 1.02], [1.67, 1.06, 1.65], [1.35, 2.39, 6.81], [4.12, 9.33, 7.12], [8.03, 7.9, 1.72], [8.19, 4.95, 0.9], [6.27, 9.62, 9.78], [9.47, 0.94, 7.58], [6.46, 6.74, 9.74], [1.23, 5.65, 6.77], [0.11, 1.26, 4.57], [4.69, 2.53, 2.98], [9.22, 0.09, 0.5], [0.97, 6.36, 4.05], [3.82, 5.38, 4.77], [3.94, 10.13, 1.34], [6.56, 7.77, 7.28]], "O": [[5.59, 6.54, 8.2], [7.47, 2.47, 5.01], [7.87, 7.43, 8.57], [1.97, 7.28, 2.77], [2.11, 3.48, 9.55], [4.25, 3.37, 1.37], [9.31, 9.07, 1.62], [7.81, 0.53, 6.96], [9.41, 3.76, 1.11], [2.63, 5.66, 8.04], [9.96, 9.74, 6.7], [7.18, 5.05, 9.79], [8.79, 6.58, 0.8], [9.67, 7.19, 3.35], [2.39, 8.81, 7.51], [5.07, 7.91, 6.17], [9.91, 1.99, 6.15], [6.75, 4.83, 1.95], [3.66, 0.41, 8.27], [10.06, 5.76, 5.36], [5.02, 6.17, 0.47], [10.24, 9.27, 9.49], [1.11, 4.85, 3.11], [8.39, 1.12, 1.82], [6.75, 8.21, 0.44], [0.96, 0.5, 3.2], [2.27, 5.95, 5.32], [2.6, 5.4, 0.92], [3.83, 9.81, 5.33], [7.86, 7.94, 5.87], [1.55, 2.82, 1.84], [0.27, 1.19, 0.46], [6.5, 2.82, 0.09], [5.77, 9.22, 8.11], [1.79, 1.59, 5.26], [7.87, 4.45, 7.14], [4.67, 1.98, 4.88], [0.12, 5.19, 9.46], [0.36, 7.09, 7.44], [5.44, 0.39, 0.58], [3.69, 4.0, 3.65], [0.85, 1.39, 8.25], [1.69, 7.36, 10.0], [3.06, 2.76, 7.23], [2.87, 0.99, 0.26], [5.76, 2.24, 7.25], [9.0, 0.2, 4.3], [0.98, 8.29, 4.88], [7.07, 7.57, 3.18], [9.62, 2.72, 3.74], [7.71, 0.29, 9.93], [6.31, 1.94, 2.71], [3.84, 8.86, 10.25], [1.94, 9.51, 1.39], [3.53, 1.07, 2.76], [4.85, 4.04, 8.99], [8.88, 2.38, 8.67], [4.36, 8.81, 2.51], [4.62, 4.73, 6.21], [4.92, 6.39, 3.88], [7.7, 5.32, 4.49], [6.55, 10.11, 4.92], [0.61, 4.01, 6.89]], "Zr": [[9.78, 7.25, 9.29], [9.0, 3.9, 5.67], [3.68, 2.22, 9.17], [3.28, 7.34, 1.18], [7.06, 3.32, 8.52], [5.32, 8.58, 4.29], [0.6, 8.83, 2.91], [0.2, 2.97, 9.73], [2.04, 9.6, 9.44]]}}, "density": {"method": "The volume that VASP's r²SCAN+rVV10 gave after the learned potential's quench.", "known_error": "It was 4% from the measured density (root mean square) in 45 oxide glasses and dense films.", "g_per_cm3": 3.96}, "thermal_conductivity": {"method": "Calculated by the harmonic theory of Allen and Feldman, in r²SCAN+rVV10 without spin, by our plane-wave PAW DFT code. That relaxed the cell's atoms again at its volume, to 0.003 eV/Å, and found its force constants by perturbation theory, at 500 eV and Γ. They were interpolated to 4×4×4 wavevectors, with the long-ranged forces of the Born charges. A mode's diffusivity sums its couplings to the others by the heat flux, and we gave that sum's delta function a Gaussian's standard deviation of 1.4 meV, which is four spacings of the lower half of the modes. The modes have Bose–Einstein statistics, and the structure is frozen at every temperature. Anharmonicity, the long free paths of sound waves, any electrons' heat and a film's interfaces are left out.", "known_error": "It usually reads low, and it failed its check on films. For about 55 bulk oxide glasses at room temperature, it gave a median 0.8 of the measured value, and 0.65 to 1.1 for eight in ten. About a quarter of those were measured as diffusivities, which we multiplied by our own heat capacities. For 19 oxide and nitride films the median was 0.8 too, but that range was 0.5 to 1.6, and it predicted the changes between one laboratory's films no better than assuming none. In–Zn and In–Ga–Zn oxides read 0.45 to 0.75, and no oxide of Hf or Zr could be checked. Other temperatures are nearly unchecked, and the cold values can be much lower still, as Si₃N₄'s was at 100 K.", "at_300_k_w_per_m_k": 1.3, "along_x_y_and_z_at_300_k_w_per_m_k": [1.36, 1.28, 1.26], "by_temperature_w_per_m_k": {"100 K": 0.508, "150 K": 0.795, "200 K": 1.02, "250 K": 1.18, "300 K": 1.3, "400 K": 1.46, "500 K": 1.55, "600 K": 1.6}}, "dielectric_response": {"method": "Perturbation theory in r²SCAN+rVV10 by our DFT code, on a shifted 2×2×2 mesh, with the ions' part from the harmonic modes at Γ. One soft mode can dominate that part in a cell.", "known_error": "These weren't themselves checked against measurements. In 356 oxide cells both constants were a median 2% above those of a method in VASP, whose static constant erred by about 25% against measured oxides. That one was 1.6 to 1.8 times too high for five of nine films with much La or Zr, and only 0.4 to 0.6 of the four highest measured constants, those of Nb₂O₅, SrTa₂O₆, LaLuO₃ and a bismuth borate.", "electronic_dielectric_constant": 3.4, "static_dielectric_constant": 13.2, "mean_born_charges_e": {"Al": 2.89, "O": -2.06, "Zr": 4.79}}, "run_times": ["r²SCAN+rVV10 relaxation, perturbation theory with a field and Allen–Feldman sums in our DFT code (102 atoms): 390 s on 16 vCPUs (AMD EPYC)."]}